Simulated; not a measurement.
{"formula": "LaMgZn10", "space_group": "Pmmm", "property": "plasma frequency and Fermi velocity", "method": {"name": "r²SCAN", "program": "The DFT code and BoltzTraP2 26.3.1", "known_error": "In our tests on 28 metals, its plasma frequencies missed the measured ones by 13% in the median and were mostly too high, most of all in the magnets Fe and FeSn, at 1.7 and 2.6 times the measured."}, "notes": ["BoltzTraP2 interpolated the bands from 1155 irreducible k-points. The sums over the Fermi surface are at 300 K, without spin–orbit coupling. The plasma frequency is Drude's, unscreened. All electrons are taken to have one mean free path λ, which isn't calculated. Correlations that make electrons heavier are left out."], "values": {"plasma_frequency_eV": 5.0, "rms_fermi_velocity_1e5_m_per_s": 8.21, "resistivity_times_mean_free_path_1e-16_ohm_m2": 17.3, "lowest_plasma_frequency_eV": 3.89, "highest_plasma_frequency_eV": 6.2, "resistivity_times_mean_free_path_along_best_axis_1e-16_ohm_m2": 12.5, "resistivity_times_mean_free_path_along_worst_axis_1e-16_ohm_m2": 25.8}, "structure": {"cell": {"a": 4.253, "b": 5.174, "c": 9.249}, "sites": [["La", "1a", 0, 0, 0], ["Mg", "1g", 0, 0.5, 0.5], ["Zn", "1d", 0.5, 0, 0.5], ["Zn", "1f", 0.5, 0.5, 0], ["Zn", "2q", 0, 0, 0.3494], ["Zn", "2r", 0, 0.5, 0.1977], ["Zn", "4v", 0.5, 0.245, 0.2455]], "relaxed_in": "r²SCAN", "starting_structure": "a calculated one from the Alexandria database"}, "ground_state": {"method": "r²SCAN", "program": "dft", "energy_above_hull_meV_per_atom": 71, "magnetic_order": "none"}, "notes_on_the_results": {"notes": ["The plasma frequency is 6.20 eV along a, 4.64 along b and 3.89 along c, with a root mean square of 5.00. On their own k-mesh, these sums have 0.24 states per eV and atom at the Fermi level.", "The resistivity times λ is 12.5 × 10⁻¹⁶ Ω m² along a, 18.2 along b and 25.8 along c, with a harmonic mean of 17.3."]}, "run_times": {"this_property": ["r²SCAN single point with band energies, 7 runs (12 atoms, 252 k-points): from 11 s (bands at 180 k-points) to 29 s (bands at 1,155 k-points) on 16 vCPUs (AMD EPYC), summing to 2.1 min.", "BoltzTraP2, band interpolation and Boltzmann transport, 4 runs (12 atoms, 7 bands): from 9 s (75 irreducible k-points) to 17 s (1,155 irreducible k-points) on 4 vCPUs (AMD EPYC), summing to 48 s.", "Together these used 37 vCPU-minutes."]}}